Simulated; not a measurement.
{"formula": "V2SiO4", "space_group": "Fd-3m", "property": "relaxed structure and formation energy", "method": {"name": "r²SCAN+U (U = 1 eV on V)", "program": "dft", "known_error": "On oxides and halides with a U in our tests, it missed measured formation enthalpies by 0.03 eV per atom and volumes by 1% on average. Its competing phases and elements may have used one too. Put on one zero, their energies agreed within 0.13 meV per atom in nine of ten, but about one magnetic run in fifty ended in another state."}, "notes": ["A learned potential took the relaxation's first steps, and DFT finished it. No distortion of lower symmetry was looked for, except any that an order of spins or orbitals brings, so the crystal may be unstable against one.", "The hull is built from a list of measured and predicted phases of these elements, in the same method. Most of those were relaxed by a learned potential and then loosely by DFT, which in a few left the potential's cell as it was.", "The energies of the metals with a U, and of O₂, F₂ and Cl₂, each have a shift that is fitted to measured formation enthalpies.", "The formation energy is relative to V's fitted energy, diamond Si and O₂'s fitted energy.", "The relaxed crystal is itself among the listed phases, one from the Materials Project.", "Its gap is called direct or indirect in the zone of the magnetic cell, which is twice as large as the crystal's primitive cell and folds its bands.", "In our tests on oxides, the gap in r²SCAN with a U missed measured ones by 0.5 eV on average, and was about as often too wide as too narrow.", "r²SCAN+U can choose the wrong magnetic order, or give one to a crystal that really has none."], "values": {"formation_energy_eV_per_atom": -2.609, "energy_above_hull_meV_per_atom": 0, "band_gap_eV": 2.41, "gap_is_direct": true, "least_direct_gap_eV": 2.41, "density_g_per_cm3": 4.61, "volume_Å3_per_atom": 9.99, "magnetic_order": "antiferromagnetic", "kind_of_order_is_decided_in_this_method": true, "net_moment_μB_per_formula_unit": 0.0, "dimensions_of_bonding": 3, "is_polar": false, "nearest_neighbours_Å": {"Si–O": 1.65, "V–O": 2.14}, "neighbours": {"V": "6 O at 2.14 Å [VO₆ octahedron, angles 86 to 94°]", "Si": "4 O at 1.65 Å [SiO₄ tetrahedron]", "O": "1 Si at 1.65 Å and 3 V at 2.14 Å"}, "shortest_distances_of_other_pairs_Å": {"V–V": 2.91, "V–Si": 3.42, "Si–Si": 3.57}, "lowest_mixture_of_other_formulas": [{"formula": "VSiO3", "space_group": "C2/c", "share_of_atoms": 0.714, "formation_energy_eV_per_atom": -2.743, "structure_is_from": "the Materials Project"}, {"formula": "VO", "space_group": "Pmmn", "share_of_atoms": 0.286, "formation_energy_eV_per_atom": -2.125, "structure_is_from": "the Materials Project"}], "energy_above_that_mixture_meV_per_atom": -43}, "structure": {"origin_choice": 2, "cell": {"a": 8.24}, "sites": [["V", "16c", 0, 0, 0], ["Si", "8b", 0.375, 0.375, 0.375], ["O", "32e", 0.2596, 0.2596, 0.2596]], "relaxed_in": "r²SCAN+U (U = 1 eV on V)", "before_relaxation": {"source": "a calculated one from the Materials Project", "space_group": "Imma", "cell": {"a": 5.861, "b": 5.966, "c": 8.334}, "sites": [["V", "4a", 0, 0, 0], ["V", "4c", 0.25, 0.25, 0.25], ["Si", "4e", 0, 0.25, 0.6255], ["O", "8h", 0, 0.0204, 0.7395], ["O", "8i", 0.2314, 0.25, 0.5099]]}}, "notes_on_the_results": {"notes": ["The crystal's relaxation began in space group Imma with 14 atoms in the primitive cell, and ended within 0.03 Å of the higher symmetry of space group Fd-3m.", "Through its 6 O, V shares edges with 6 V, and corners with 6 Si. Through its 4 O, Si shares corners with 12 V.", "Another structure of this formula, one from the Materials Project in space group Pnma, lies 27 meV per atom above the crystal.", "In its magnetic order, a distortion shifts atoms by up to 0.04 Å, which is averaged out in the structure that is given. Before that averaging, V has 6 O (2 at 2.12, 2 at 2.14 and 2 at 2.16 Å).", "Occupations of the d shells' natural orbitals, out of 1 for each spin, with U = 1 eV on V: V, majority 0.98, 0.97, 0.94, 0.15 × 2 and minority 0.13, 0.12, 0.07, 0.06 × 2."]}, "run_times": {"relaxation_and_ground_state": ["The learned potential PET-OMat, first guess at the structure, which DFT may not use (14 atoms): 7 s on 4 vCPUs (Intel Xeon).", "r²SCAN+U single point, 11 runs: from 5 s (14 atoms, 5×5×5 k-mesh, light settings) to 39 s (28 atoms, 64 k-points, spin-polarised, light settings) on 4 vCPUs, summing to 2.8 min.", "r²SCAN+U single point (28 atoms, 64 k-points, spin-polarised, light settings): 16 s on 16 vCPUs (AMD EPYC).", "r²SCAN+U search for the lowest filling of the orbitals (14 atoms, 16 k-points, spin-polarised, light settings): 8 s on 4 vCPUs (AMD EPYC 9R45).", "r²SCAN+U relaxation (14 atoms, 5×5×5 k-mesh, spin-polarised, 7 steps): 31 s on 4 vCPUs (Intel Xeon 6975P-C).", "r²SCAN+U relaxation, 3 runs (28 atoms, spin-polarised): from 22 s (36 k-points, 7 steps) to 24 s (36 k-points, 8 steps) on 16 vCPUs (AMD EPYC), summing to 69 s.", "r²SCAN+U single point with band energies, 3 runs (28 atoms, 150 k-points, spin-polarised): from 19 s (bands at 13 k-points) to 39 s (bands at 72 k-points) on 16 vCPUs (AMD EPYC), summing to 88 s.", "Together these used 60 vCPU-minutes."]}}